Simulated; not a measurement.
{"formula": "BaSr2O3", "space_group": "P-3m1", "property": "refractive index and optical absorption", "method": {"name": "r²SCAN by independent particles, moved to HSE06's gap, without excitons, local fields, phonons or spin–orbit coupling", "program": "dft", "known_error": "In our tests on 54 crystals with direct gaps over 1.2 eV, it missed the refractive index measured below the gap by 3% on average, while Abbe numbers were about a quarter too high, and absorption near the edge was often only half the measured."}, "notes": ["The onsets rest on HSE06's gap, which is too narrow in such oxides, and leave out excitons, which lower a real edge and so take back some of that error: little of it in MgO, and more than all of it in cubic Li₂O.", "The remaining notes are on the crystal's structure and ground state.", "The gap in r²SCAN is typically 20 to 30% too narrow, by our tests."], "values": {"refractive_index_at_long_wavelengths": 1.87, "electronic_permittivity": 3.49, "refractive_index_at_589_nm": 1.91, "refractive_index_at_589_nm_by_polarisation": {"across c": 1.9, "along c": 1.91}, "birefringence_at_long_wavelengths": 0.002, "birefringence_at_589_nm": 0.003, "abbe_number": 32, "onset_of_direct_absorption_at_1_per_μm_eV": 4.16, "onset_above_band_gap_eV": 0.01, "onset_of_direct_absorption_at_10_per_μm_eV": 4.7, "direct_absorption_at_589_nm_per_μm": 0, "efficiency_of_an_ideal_solar_cell_0.5_μm_thick_by_direct_absorption_percent": 0.0}, "structure": {"cell": {"a": 3.731, "c": 9.197}, "sites": [["Ba", "1a", 0, 0, 0], ["Sr", "2d", "1/3", "2/3", 0.3404], ["O", "1b", 0, 0, 0.5], ["O", "2d", "1/3", "2/3", 0.8189]], "relaxed_in": "r²SCAN", "starting_structure": "a calculated one from the Open Quantum Materials Database"}, "ground_state": {"method": "r²SCAN", "program": "dft", "energy_above_hull_meV_per_atom": 20, "magnetic_order": "none"}, "notes_on_the_results": {"notes": ["Every transition is moved up by 0.97 eV, which makes the least direct gap 4.15 eV, as in HSE06. That is also its band gap.", "The transition across r²SCAN's least direct gap, at M, is allowed: its Kane energy 2|p|²/m is 1.3 eV, as a mean over polarisations (1.2 across c and 1.4 along c). That is summed over the 2 transitions within about 0.03 eV of the lowest.", "The polarisations' onsets lie close together: their spread, from where one reaches 1 per μm to where all do, is 0.02 eV.", "Up to 11 eV, the mean ε₂, smoothed, has peaks of 4.6 at 8.8 eV and 4.8 at 10.2 eV."]}, "run_times": {"this_property": ["HSE06 single point with band energies (6 atoms, 50 k-points, bands at 1 k-point): 20 s on 16 vCPUs (Intel Xeon).", "r²SCAN single point with independent-particle optics, 2 runs (6 atoms, 144 k-points): 3 s (1 k-point for the optics, 27 empty bands) and 44 s (38 empty bands) on 4 vCPUs (AMD EPYC).", "Together these used 8.5 vCPU-minutes."]}}